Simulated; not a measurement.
{"property": "how strain changes a hop's barrier", "host": "monoclinic HfO2", "formula": "HfO2", "defect": "an interstitial Al", "symbol": "Al_i", "method": "Plane-wave PAW DFT, in a supercell of 144 sites with one k-point away from Γ, Gaussian smearing of 0.01 eV and no symmetry, at 0 K and without vibrations, dispersion or spin–orbit coupling. The starts are the lowest form and the highest saddle of the lowest path for long-range travel that a search with elastic bands had found in r²SCAN, without strain and with an older build. r²SCAN relaxed the atoms to 0.005 eV/Å without strain, and to 0.01 at each strain of the series. The saddle, to twice those forces, came from a minimum-mode search that tested its curvature and order once but not its ends, and was mostly followed by relaxations across that mode and our own Newton steps along it. HSE06 and PBEsol each moved the atoms again, without strain. Each method has its own lattice and elastic constants, and its cutoff's middle is 570 eV in r²SCAN, 510 eV in HSE06 and 510 eV in PBEsol. Each relaxed cell was searched for lower electronic states. A strained one starts from the unstrained structure and magnetic order, so another form may come lower under strain. Dipoles come from the stress less the perfect supercell's, averaged over the defect's own symmetry. Charged formation energies have Kumagai and Oba's correction, with r²SCAN's static permittivity and its slope in the strain. Their dipoles take the band edge's own slope, in place of the program's estimated offset. A barrier is a plain difference of energies.", "known_error": "This kind missed its check against measurements. The main methods missed five measured migration volumes, all small, by 93% of their mean size on average. Only one was in a host with a gap, germanium, where r²SCAN has the right sign but over twice the size. No saddle's anisotropy was checked. A migration volume can depend on the supercell's size, mostly in oxides and Ge. In r²SCAN a larger supercell changed 13 of 77 migration volumes by over 10% and 0.5 Å³, with a median of 19% among those. Ten of them were among the 32 in oxides, and two among the five in Ge.", "definitions": "Strain and stress are positive in tension. The conventional cell's a lies along x and its b in the plane of x and y, and tensors are listed as xx, yy, zz, yz, xz and xy. The elastic dipole is minus the formation energy's slope in the strain, with the atoms' chemical potentials fixed. The relaxation volume is that energy's slope in the pressure, where 1 Å³ is 6.24 meV/GPa. It's the crystal's change of volume at a fixed number of sites. An atom's listed neighbours are only its nearest, and may leave out bonds that are over about a tenth longer. A charged defect's values depend on where its electrons go, and have the Fermi level tied to the valence band's top unless they name the conduction band. Where a strain splits either edge, dipoles and slopes take its mean. The barrier is the saddle's energy over the lowest form's, which needn't lie beside it, and leaves out the defect's formation. The migration dipole is the saddle's less the mean over the lowest form's orientations, and a positive migration volume means that pressure raises the barrier. Under biaxial strain the crystal is a film on the named plane with a free face, and under uniaxial stress a bar along the named direction with free sides, both by linear elasticity.", "notes": ["This charge needn't be the stable one at a given Fermi level.", "Without strain, one such path runs only within one plane, or any equivalent one, and the search found none as low that spreads further."], "host_crystal": {"space_group": "P2_1/c", "a_b_c_Å": {"r²SCAN": [5.113, 5.182, 5.295], "HSE06": [5.127, 5.174, 5.302], "PBEsol": [5.096, 5.177, 5.271]}, "β_in_r²SCAN_degrees": 99.5, "volume_per_atom_Å3": {"r²SCAN": 11.53, "HSE06": 11.56, "PBEsol": 11.43}, "bulk_modulus_GPa": {"r²SCAN": 195, "HSE06": 209, "PBEsol": 185}, "elastic_constants_in_r²SCAN_GPa": {"C11": 346, "C12": 180, "C13": 97, "C15": 48, "C22": 431, "C23": 173, "C25": -9, "C33": 280, "C35": 8, "C44": 96, "C46": -11, "C55": 100, "C66": 142}, "band_gap_eV": {"r²SCAN": 4.59, "HSE06": 5.72, "PBEsol": 3.97}, "gap_under_pressure_meV_per_GPa": {"r²SCAN": 5.4, "HSE06": 0.4, "PBEsol": 9.3}}, "lowest_form": {"charge": 3, "net_spin_μB": 0, "structure_in_r²SCAN": {"point_group_within_0.1_Å": "1", "in_words": "One Al lies between the sites, with 5 O at 1.78 to 1.88 Å and 1 Hf at 2.55 Å. The host's other largest moves are Hf by 0.41 Å and O by 0.39 Å.", "nearest_atoms_Å": ["Al 0.00 0.00 0.00", "O -0.82 -1.41 0.71", "O -0.21 0.92 1.55", "O -0.38 -0.57 -1.72", "O 0.18 1.70 -0.80", "O 1.70 -0.80 -0.13", "Hf 1.65 0.55 -1.87"]}, "Bader_charges_and_volumes_in_r²SCAN": "Al +2.56 e and 3.2 Å³; the perfect host's Hf +2.73 e and 9.8 Å³; the perfect host's O -1.36 e and 12.4 Å³", "elastic_dipole_eV": {"r²SCAN": [3.5, 14.0, 8.9, -1.0, -4.8, 8.8], "HSE06": [4.4, 13.8, 11.3, -1.3, -5.1, 8.6], "PBEsol": [1.9, 14.0, 7.3, -0.8, -3.9, 8.6]}, "relaxation_volume_Å3": {"r²SCAN": 6.6, "HSE06": 7.5, "PBEsol": 5.6}, "relaxation_volume_with_the_Fermi_level_at_the_conduction_band_Å3": {"r²SCAN": 9.3, "HSE06": 7.7, "PBEsol": 10.1}}, "saddle": {"charge": 3, "net_spin_μB": 0, "structure_in_r²SCAN": {"point_group_within_0.1_Å": "1", "in_words": "One Al lies between the sites, with 3 O at 1.68 to 1.70 Å and 1 O at 1.99 Å. The host's other largest moves are Hf by 0.40 Å, Hf by 0.37 Å, O by 0.34 Å and Hf by 0.31 Å.", "nearest_atoms_Å": ["Al 0.00 0.00 0.00", "O 0.65 0.48 1.47", "O -1.69 0.11 -0.12", "O 1.07 -0.60 -1.17", "O 0.00 -1.91 0.55", "Hf -0.77 -1.85 -1.58", "Hf 2.03 -1.33 0.91", "Hf -1.35 1.68 1.50"]}, "Bader_charges_and_volumes_in_r²SCAN": "Al +2.53 e and 3.3 Å³", "elastic_dipole_eV": {"r²SCAN": [5.2, 25.7, 9.9, 9.1, 3.6, -8.6], "HSE06": [6.6, 25.5, 13.8, 9.2, 2.7, -8.8], "PBEsol": [4.8, 25.4, 9.2, 8.8, 4.5, -8.1]}, "relaxation_volume_Å3": {"r²SCAN": 6.7, "HSE06": 9.1, "PBEsol": 6.2}, "relaxation_volume_with_the_Fermi_level_at_the_conduction_band_Å3": {"r²SCAN": 9.3, "HSE06": 9.3, "PBEsol": 10.7}}, "hop": {"largest_moves_between_its_ends": "Al by (-0.5, -1.4, 0.8) Å", "barrier_eV": {"r²SCAN": 2.38, "HSE06": 2.45, "PBEsol": 2.32}, "migration_dipole_eV": {"r²SCAN": [1.7, 11.7, 1.0, 9.1, 8.3, -8.6], "HSE06": [2.1, 11.7, 2.5, 9.2, 7.8, -8.8], "PBEsol": [2.9, 11.5, 2.0, 8.8, 8.3, -8.1]}, "migration_volume_Å3": {"r²SCAN": 0.0, "HSE06": 1.6, "PBEsol": 0.5}, "slopes_of_the_barrier": {"meV_per_%_of_biaxial_strain": {"(0 0 1)": {"r²SCAN": -99, "HSE06": -89, "PBEsol": -101}}, "meV_per_%_of_strain_under_uniaxial_stress": {"[1 0 0]": {"r²SCAN": 73, "HSE06": 65, "PBEsol": 61}}}, "classical_rates_with_an_assumed_prefactor_of_1e13_per_s": {"at_400_°C": {"log10_of_hops_per_s": {"r²SCAN": -4.8, "HSE06": -5.4, "PBEsol": -4.4}, "factor_at_1_GPa_of_pressure": {"r²SCAN": 1.0, "HSE06": 0.84, "PBEsol": 0.94}, "range_of_the_methods_in_decades": 1.0}, "at_1000_°C": {"log10_of_hops_per_s": {"r²SCAN": 3.6, "HSE06": 3.3, "PBEsol": 3.8}, "factor_at_1_GPa_of_pressure": {"r²SCAN": 1.0, "HSE06": 0.91, "PBEsol": 0.97}, "range_of_the_methods_in_decades": 0.5}}}, "agreement_of_the_methods": "Each of the defect's volumes and slopes has 3 methods. Of the 7 that aren't close to zero, they agree on every sign, and their range is a median 24% of the largest size.", "series_in_r²SCAN": {"hydrostatic_pressure": {"volume_change_%": [-1.5, 0.0, 1.5], "pressure_GPa": [2.81, 0.0, -3.03], "lowest_form": {"mean_distance_from_Al_to_its_5_nearest_O_Å": [1.838, 1.842, 1.845]}, "saddle": {"mean_distance_from_Al_to_its_3_nearest_O_Å": [1.69, 1.693, 1.694]}, "barrier_eV": [2.372, 2.382, 2.366]}, "biaxial_strain_on_(0 0 1)": {"strain_%": [-2.0, -1.0, 0.0, 1.0, 2.0], "stress_GPa": [-8.93, -4.41, 0.0, 4.25, 8.31], "volume_change_per_unit_strain": 1.05, "lowest_form": {"mean_distance_from_Al_to_its_5_nearest_O_Å": [1.838, 1.84, 1.842, 1.843, 1.845]}, "saddle": {"mean_distance_from_Al_to_its_3_nearest_O_Å": [1.684, 1.689, 1.693, 1.697, 1.703]}, "barrier_eV": [2.532, 2.475, 2.382, 2.279, 2.166]}, "uniaxial_stress_along_[1 0 0]": {"strain_%": [-1.0, 0.0, 1.0], "stress_GPa": [-2.36, 0.0, 2.48], "volume_change_per_unit_strain": 0.52, "lowest_form": {"mean_distance_from_Al_to_its_5_nearest_O_Å": [1.843, 1.842, 1.841]}, "saddle": {"mean_distance_from_Al_to_its_3_nearest_O_Å": [1.693, 1.693, 1.693]}, "barrier_eV": [2.306, 2.382, 2.451]}}, "run_times": ["r²SCAN relaxation and search for lower states of the perfect supercell, in the DFT code (144 atoms): 178 s on 16 vCPUs (AMD EPYC).", "r²SCAN relaxation and search for lower states, in the DFT code (145 atoms): 136 s on 16 vCPUs (AMD EPYC).", "r²SCAN relaxations and searches for lower states under strain of the perfect supercell, in the DFT code, 3 runs (144 atoms): 237 to 475 s each on 16 vCPUs (AMD EPYC).", "r²SCAN relaxations and searches for lower states under strain, in the DFT code (145 atoms): 1,350 s on 16 vCPUs (AMD EPYC).", "r²SCAN saddle search and search for lower states, in the DFT code (145 atoms): 530 s on 16 vCPUs (AMD EPYC).", "r²SCAN saddle searches and searches for lower states under strain, in the DFT code (145 atoms): 2,368 s on 16 vCPUs (AMD EPYC).", "HSE06 relaxation and search for lower states of the perfect supercell, in the DFT code (144 atoms): 42 s on one H200.", "HSE06 relaxation and search for lower states, in the DFT code (145 atoms): 44 s on one H200.", "HSE06 saddle search and search for lower states, in the DFT code (145 atoms): 43 s on one H200.", "PBEsol relaxation and search for lower states of the perfect supercell, in the DFT code (144 atoms): 105 s on 8 vCPUs (AMD EPYC).", "PBEsol relaxation and search for lower states, in the DFT code (145 atoms): 174 s on 8 vCPUs (AMD EPYC).", "PBEsol saddle search and search for lower states, in the DFT code (145 atoms): 212 s on 8 vCPUs (AMD EPYC)."]}